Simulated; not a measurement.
{"formula": "Bi2(SO4)3", "space_group": "C2/c", "property": "refractive index and optical absorption", "method": {"name": "r²SCAN by independent particles, moved to HSE06's gap, without excitons, local fields, phonons or spin–orbit coupling", "program": "dft", "known_error": "In our tests on 54 crystals with direct gaps over 1.2 eV, it missed the refractive index measured below the gap by 3% on average, while Abbe numbers were about a quarter too high, and absorption near the edge was often only half the measured."}, "notes": ["If p, d or f levels of Bi form a band edge, spin–orbit coupling mixes them, which can brighten a weak or forbidden transition, though not one that parity forbids, and can shrink the spread between polarisations.", "The onsets share the error of HSE06's gap. In our tests on 56 compounds of Tl, Pb or Bi, HSE06 without spin–orbit coupling missed the measured gap by 0.5 eV on average, and was usually too wide.", "Coordinates of k are in the reciprocal axes of the conventional cell.", "The remaining notes are on the crystal's structure and ground state.", "A crystal with this formula and space group has been made, but this one began from another, predicted structure, and needn't have the same arrangement of atoms.", "With spin–orbit coupling a gap in r²SCAN is usually too narrow, so it needn't be nearer the real one than the gap without."], "caution": "Some of these results are doubtful; see the notes after them.", "structure": {"cell": {"a": 15.948, "b": 9.319, "c": 9.717, "beta": 125.91}, "sites": [["Bi", "8f", 0.1099, 0.2507, 0.068], ["S", "4e", 0, 0.0256, 0.25], ["S", "8f", 0.1327, 0.398, 0.7518], ["O", "8f", 0.0538, 0.1154, 0.2004], ["O", "8f", 0.0591, 0.2809, 0.6425], ["O", "8f", 0.0796, 0.0635, 0.8957], ["O", "8f", 0.0833, 0.4614, 0.1845], ["O", "8f", 0.16, 0.3805, 0.9258], ["O", "8f", 0.2261, 0.3844, 0.7567]], "relaxed_in": "r²SCAN", "starting_structure": "a calculated one from the Alexandria database"}, "values": {"refractive_index_at_long_wavelengths": 1.68, "electronic_permittivity": 2.81, "refractive_index_at_589_nm": 1.7, "refractive_index_at_589_nm_by_polarisation": {"at 50° from c": 1.69, "along b": 1.71, "at 14° from a": 1.71}, "birefringence_at_long_wavelengths": 0.02, "birefringence_at_589_nm": 0.021, "abbe_number": 39, "onset_of_direct_absorption_at_1_per_μm_eV": 5.78, "onset_above_band_gap_eV": 0.17, "onset_of_direct_absorption_at_10_per_μm_eV": 5.93, "direct_absorption_at_589_nm_per_μm": 0, "efficiency_of_an_ideal_solar_cell_0.5_μm_thick_by_direct_absorption_percent": 0.0}, "ground_state": {"method": "r²SCAN", "program": "dft", "energy_above_hull_meV_per_atom": 32, "magnetic_order": "none"}, "notes_on_the_results": {"notes": ["Every transition is moved up by 0.92 eV, which makes the least direct gap 5.61 eV, as in HSE06. That is also its band gap.", "The transition across r²SCAN's least direct gap, at the zone-boundary point k = (1, 0, 0), is weak: its Kane energy 2|p|²/m is 0.32 eV, as a mean over polarisations. The first transition at that point whose mean Kane energy is 1 eV or more lies 0.41 eV higher.", "Some polarisation reaches 1 per μm at 5.64 eV, and at 5.88 eV all of them do, a spread of 0.24 eV. The first polarisation lies along b and the last at 9° from a, 90° apart.", "Up to 13 eV, the mean ε₂, smoothed, has peaks of 3.0 at 7.3 eV, 3.0 at 8.5 eV and 2.6 at 11.7 eV.", "Spin–orbit coupling, which is left out, narrows the least direct gap by 1.03 eV, and may move the onsets by as much.", "The remaining notes are on the crystal's structure and ground state.", "The crystal lies 32 meV per atom above another structure of this formula, one from the Materials Project in space group C2/c too but with its atoms arranged differently.", "Without spin–orbit coupling, a wide gap in r²SCAN of an oxide of Bi is typically within about 10% of the measured edge of absorption."]}, "run_times": {"this_property": ["HSE06 single point (34 atoms, 2×2×2 k-mesh): 18 s on 16 vCPUs (AMD EPYC).", "r²SCAN single point with independent-particle optics, 2 runs (34 atoms, 3×3×3 k-mesh): 20 s (1 k-point for the optics, 71 empty bands) and 5.0 min (117 empty bands) on 16 vCPUs (AMD EPYC).", "Together these used 91 vCPU-minutes."]}}